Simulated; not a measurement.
{"formula": "NiRh3Ga2", "space_group": "P-3m1", "property": "surface energy and work function", "of": {"face": "(1 1 -2 0)", "termination": "NiRh3Ga2, with NiRh3Ga2 at 2.10 Å beneath it as cut"}, "method": {"name": "r²SCAN on a slab", "program": "dft", "known_error": "In our r²SCAN tests on four faces of Fe and Ni, work functions were 0.25 to 1.0 eV too low, and Fe's mean surface energy matched measurement; other magnets' are untested."}, "notes": ["The slab was started in the crystal's magnetic order, and no other was tried at the face.", "The surface stress is rough: in our test on one face of a metal, it went from 0.8 to 1.9 N/m with the mesh and the thickness.", "The moments are sizes, for each element's outermost atoms, however deep those lie. Each is within a sphere whose radius is about 0.4 of its atom's shortest bond, so a change in that bond at the face changes the value by that alone.", "The cut breaks 21.3 Rh–Ga (2.55 to 2.60 Å), 16.0 Rh–Rh (2.96 to 2.99 Å), 10.7 Ni–Ga (2.94 Å) and 10.7 Ni–Rh (2.58 Å) bonds per nm², for the two new faces together.", "The slab is bare and stoichiometric. A learned potential (PET-OMat) chose its cut and starting positions, from which r²SCAN relaxed it. A reconstruction may have been missed, and no other thickness was tried.", "The remaining notes are on the crystal's structure and ground state.", "r²SCAN can give a metal moments that are too large, or that the real one lacks, and can choose the wrong order."], "values": {"surface_energy_J_per_m2": 1.88, "work_function_eV": 4.76, "tensile_surface_stress_averaged_over_directions_N_per_m": 3.1, "outer_atoms_move_out_from_slab_middle_A": {"Rh": -0.09, "Ga": 0.08, "Ni": -0.01}, "moment_within_spheres_of_topmost_atoms_μB": {"Rh": 0.31, "Ni": 1.06}, "their_moment_within_spheres_in_the_crystal_μB": {"Rh": 0.32, "Ni": 1.06}}, "structure": {"cell": {"a": 4.205, "c": 5.152}, "sites": [["Ni", "1a", 0, 0, 0], ["Rh", "1b", 0, 0, 0.5], ["Rh", "2d", "1/3", "2/3", 0.1697], ["Ga", "2d", "1/3", "2/3", 0.6799]], "relaxed_in": "r²SCAN", "starting_structure": "a guess, made by putting other elements into another crystal's structure, and relaxing or resizing it with learned potentials", "slab": {"atoms": 30, "thickness_A": 10.5, "surface_cell": {"a": 5.15, "b": 7.28, "gamma": 90.0}}}, "ground_state": {"method": "r²SCAN", "program": "dft", "energy_above_hull_meV_per_atom": 0, "magnetic_order": "ferromagnetic"}, "run_times": {"this_property": ["The learned potential PET-OMat, first guess at the structure, which DFT may not use (6 atoms): 7 s on 4 vCPUs (AMD EPYC).", "The learned potential PET-OMat, screening and relaxations of candidate slabs, 3 runs (at most 96 atoms): from 20 s (1 face) to 2.9 min (14 faces) on 16 vCPUs, summing to 3.8 min.", "r²SCAN relaxation in a fixed cell, 5 runs (spin-polarised, cell with vacuum): from 23 s (12 atoms, 81 k-points, 4 steps) to 2.9 min (36 atoms, 35 k-points, 5 steps) on 16 vCPUs (Intel Xeon), summing to 8.7 min.", "r²SCAN single point, 10 runs (spin-polarised): from 28 s (6 atoms, 13×13×13 k-mesh) to 5.4 min (36 atoms, 77 k-points, cell with vacuum) on 16 vCPUs, summing to 21 min.", "Together these used 9.1 vCPU-hours.", "These runs were for 5 cuts of its faces together."]}}